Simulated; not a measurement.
{"formula": "SrZrO3", "space_group": "I4/mcm", "property": "lattice thermal conductivity", "of": {"temperature_K": 300}, "method": {"name": "harmonic phonons by finite displacements in r²SCAN", "program": "Our DFT code for the forces and phonopy 4.13 for the interpolation, with our own scripts for the force constants and sums", "known_error": "In our tests of r²SCAN, 11 of 136 crystals with a measured structure had an imaginary mode, and in 7 crystals whose lowest mode was at 20i to 73i cm⁻¹, VASP's lay within 9 cm⁻¹ of it."}, "notes": ["The remaining notes are on the crystal's structure and ground state.", "A real form can lie above another if it is made at high pressure or temperature. DFT can also misrank two forms, as r²SCAN puts rutile above anatase, and hcp Co above bcc.", "The gap in r²SCAN is typically 20 to 30% too narrow, by our tests."], "caution": "Some of these results are doubtful; see the notes after them.", "structure": {"cell": {"a": 5.771, "c": 8.358}, "sites": [["Sr", "4b", 0, 0.5, 0.25], ["Zr", "4c", 0, 0, 0], ["O", "4a", 0, 0, 0.25], ["O", "8h", 0.192, 0.692, 0]], "relaxed_in": "r²SCAN", "starting_structure": "a calculated one from the Materials Project"}, "values": {"conductivity_W_per_m_K": null}, "ground_state": {"method": "r²SCAN", "program": "our DFT code", "energy_above_hull_meV_per_atom": 10, "magnetic_order": "none"}, "notes_on_the_results": {"notes": ["No conductivity was calculated, since the Boltzmann equation needs every phonon to be real.", "There are imaginary modes at 3 of the 10 wavevectors that were calculated. The lowest calculated mode is 84i cm⁻¹ at Γ. It has 87% of its kinetic energy on O and 13% on Sr. O moves furthest. So the crystal would distort at 0 K, unless zero-point motion prevents it. Heat can make such a structure stable, which harmonic phonons can't show.", "The remaining notes are on the crystal's structure and ground state.", "The crystal lies 10 meV per atom above another structure of this formula, a measured one (COD 1528398) in space group Pnma."]}, "run_times": {"this_property": ["Our DFT code, r²SCAN single point, 26 runs: from 11 s (10 atoms, 4×4×4 k-mesh) to 34 s (20 atoms, 32 k-points) on 4 vCPUs (AMD EPYC), summing to 9.3 min.", "Our DFT code, r²SCAN single point, 30 runs (40 atoms, 16 k-points): 8 to 16 s each on 16 vCPUs (AMD EPYC), summing to 6.4 min.", "Our DFT code, r²SCAN DFPT permittivity and Born charges with their ground state (10 atoms, 75 k-points, further k-points of its own for the field's response): 19 s on 4 vCPUs (AMD EPYC).", "phonopy, phonon spectrum and thermal properties from given force constants (10 atoms): 4 s on 4 vCPUs (AMD EPYC).", "phonopy, phonon density of states from given force constants (10 atoms): 3 s on 4 vCPUs (AMD EPYC).", "Together these used 2.4 vCPU-hours."]}}